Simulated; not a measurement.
{"title": "A matched pair for the selective deposition of HfO₂: Hf(NO₃)₄, with no inhibitor, on Ru(0001) and on HfO₂", "precursor": "Hf(NO₃)₄ [tetrakis(nitrato)hafnium]", "series": ["Selective deposition: each precursor, with no inhibitor, on two surfaces. The first is bare Ru(0001), and the second is amorphous HfO₂ with 6.7 OH per nm²"], "method": "Plane-wave PAW DFT, on periodic slabs. Learned potentials quenched any glass and proposed the poses and paths, and r²SCAN+rVV10 refined the lowest, so it gives the structures, bond lengths and charges. The other functionals' energies are single points on those structures, with hybrids only where the slab has a gap. A lower pose or path may exist, and only a few sorts of first reaction were searched.", "known_errors": "Such calculations failed our test of whether they predict a measured selectivity. A kinetic rule, which we fixed beforehand, turned their energies into a call of growth on one surface, on the other, or with no selectivity. It was right for 22 of 50 published cases (44%), where always saying “no selectivity” is right for 25. Of the 25 selective cases it got 6 and had 3 backwards, and it called 9 of the other 25 selective. Where all the functionals agreed it was right for 19 of 38. On 24 further cases it got 11, as does that same guess. This tests the slabs, the energies and that rule together, and says nothing of any one energy's accuracy. The simpler comparisons of rates that are given here weren't tested themselves, and neither they nor the methods' agreement should be read as a forecast of whether or where a film grows. Each surface is one small, ideal patch, which is taken to stay as it is. A rate is that of the most reactive site that was found, however scarce, so a face with few such sites can seem as reactive as one with many. Steps, grain boundaries, dirt, later reactions, the precursor's decomposition in the gas and the growth of nuclei are left out, so a ratio of first steps' rates isn't a film's selectivity. This method's transition states missed our check against measurements: r²SCAN+rVV10 put 18 of 19, mostly of small molecules on silicon and metals, lower against the gas than experiments do, and was off by 0.38 eV on average (76% of their mean size, or 3.7 decades in a rate at 250 °C), and rev-vdW-DF2 by 0.30 eV (59%). A second check judged r²SCAN+rVV10's mean errors by pass marks that we fixed beforehand. Its measurements are mostly of small molecules, and its desorptions mostly of weakly bound ones, near 200 K. The 55 free-energy barriers to desorption from metals were 22% off, mostly too high, which passes, but is no better than guessing one value for all (rev-vdW-DF2 was 30% off, mostly too low, and misses). Without Au and Ag r²SCAN+rVV10's error is 32%, which would miss. The 31 on bare oxides and graphite were 18% off, which passes (rev-vdW-DF2 was 29% off, and misses). The 20 prefactors of desorption were 1.5 decades off, mostly too high, which only just passes, but is no better than guessing one value for all. The 16 free-energy barriers to a first reaction on metals were 26% off, mostly too low, which misses (rev-vdW-DF2 was 26% off, mostly too low, and misses). The 14 free-energy barriers to a layer's decomposition on metals were 51% off, mostly too high, which misses, and is no better than guessing one value for all (rev-vdW-DF2 was 50% off, and misses). The worst was four times too high, in a perfect layer that left its fragments no free site, and 3 more layers gave no value. The 10 chances that a precursor reacts at a collision were 4.2 decades off, too high in 8, which misses, and is no better than guessing one value for all (rev-vdW-DF2 was 4.0 decades off, too high in 8, and misses). About half of those references are our estimates from the dose that saturates a face, whereas the calculation is for its best site. The 12 chances that H₂ or CH₄ reacts at a collision with a metal were 1.6 decades off, too high in 12, which passes (rev-vdW-DF2 was 1.0 decades off, too high in 10, and passes). The 43 full layers' densities were 27% off, which misses. On metals the outcome was right for 42 of 43 molecules that react on heating, and 18 of 27 that leave whole, which misses. Another 5 of its slowest cases hadn't ended. No rate was checked for a precursor of Mo, Ru or Hf, on a native oxide, or for any precursor on a layer.", "definitions": "Energies are electronic ones, in eV, with no zero-point term. A binding energy, a top and a reaction energy count from the surface and the molecule apart, and are negative where they lie lower. A reaction's top is its highest saddle, or what stands in for one, and its products may lie higher still. Its barrier is that top above the whole molecule's bound state, as it's given. No barrier was searched between that state and the gas or a path's start, so the desorption barrier is taken as the binding's size. A reaction's values are those of the site where its path was followed, and its product may lie lower at another. A table of the fastest reaction's rates takes each method's own fastest at each temperature. A star marks what is bound to the surface, and ·H a molecule or ligand that has taken up a hydrogen.", "rates": {"about": "Rates are by transition-state theory, from each named method's energies on r²SCAN+rVV10's structures, with a value for each temperature. The spread is the range of the methods' logarithms. rev-vdW-DF2 and optB88-vdW are close kin, so their agreement shows little. Gases are ideal, with their translation, rigid rotation, symmetry number and spin. Calculated vibrations are r²SCAN+rVV10's harmonic ones, of the whole molecule and of the surface's light atoms that it engages. A small imaginary one counts as real, and any under 50 cm⁻¹ is raised to that. Every site is taken to cover 0.2 nm², to match the calculated one, to ignore its neighbours and to trap each molecule that strikes it while it's empty. Desorption follows from that by detailed balance. “At once” marks a constant over kT/h, about 10¹³ s⁻¹, where this theory fails and no spread is given. A reaction's rate is how fast an unreacted site is converted for good, if that were its only reaction. A product can fall back until its by-product leaves, or until a further step uses it up, which is assumed to take a second. Only the time that a site spends unreacted is counted, so a rate can exceed that step's. The rate includes the wait for a molecule, so it can't exceed the collisions, and methods that all reach that limit may still differ on the barrier. Tunnelling, other conformers and a weakly bound molecule's free gliding are left out, so the spread isn't the whole error. These are single steps on an ideal face, and not rates of growth.", "celsius": [150, 250, 350], "pressures_Pa": {"precursor": 10}}, "surfaces": {"Ru(0001)": {"is": "bare Ru(0001)", "work_function_eV": {"r²SCAN+rVV10": 5.15}}, "HfO₂": {"is": "amorphous HfO₂ with 6.7 OH per nm²", "note": "This is one patch of 1.2 nm² of one glass, whose sites differ from each other and from other patches'.", "slab's_band_edges_from_the_vacuum_eV": {"r²SCAN+rVV10": {"highest_filled": -5.69, "lowest_empty": -1.4}, "HSE06-D3(BJ)": {"highest_filled": -6.39, "lowest_empty": -1.07}}}}, "precursor_on_the_clean_surfaces": {"Ru(0001)": {"cell": "1.01 nm², 64 atoms before the gas, 3×3 k-points and 540 eV", "whole_molecule": "No adsorbed state in which it stays whole is given.", "fastest_reaction_by_r²SCAN+rVV10_at_250_C": {"equation": "Hf(NO₃)₄ → HfN₄O₁₁* + O*, in which further bonds part too", "doubts": ["Some of these results are doubtful; see the notes after them."], "sort": "scission of its N–O bond", "bader_charge_of_the_gas's_atoms_at_its_end_e": -2.64, "reaction_energy_eV": {"r²SCAN+rVV10": -7.15, "rev-vdW-DF2": -6.37, "optB88-vdW": -6.58, "spread": "0.78 eV (11%)"}, "vibrations": "calculated", "notes_on_the_results": {"doubts": ["No barrier was found on the path to its product, so its rate is an upper limit.", "Bonds other than its own changed too, and the energies include that."]}}, "log10_rate_of_the_fastest_reaction_per_site_per_second": {"r²SCAN+rVV10": [4.1, 4.0, 4.0], "rev-vdW-DF2": [4.1, 4.0, 4.0], "optB88-vdW": [4.1, 4.0, 4.0], "spread": [0.0, 0.0, 0.0]}, "notes_on_the_results": {"doubts": ["No bound state of the whole molecule was found, as the poses that DFT relaxed reacted."]}}, "HfO₂": {"cell": "1.19 nm², 105 atoms before the gas, 1×1 k-points and 540 eV", "doubts": ["Some of these results are doubtful; see the notes after them."], "whole_molecule": {"held_by": "1 bond between its Hf and the face's O, 1 bond between its O and the face's Hf and 3 hydrogen bonds between its O and the face's H", "shortest_distances_Å": {"its Hf to the face's O": 2.08, "its O to the face's Hf": 2.61, "its O to the face's H": 1.91}, "its_most_stretched_bond": "Hf–O, by 6%", "bader_charge_of_the_bound_molecule_e": -0.21, "binding_energy_eV": {"r²SCAN+rVV10": -2.53, "rev-vdW-DF2": -2.03, "optB88-vdW": -2.38, "HSE06-D3(BJ)": -2.46, "ωB97M-V": -2.56, "spread": "0.53 eV (21%)"}, "vibrations": "calculated", "desorption": {"log10_prefactor_per_second_at_250_C": 20.7, "log10_rate_constant_per_second": {"r²SCAN+rVV10": [-8.3, -2.8, 1.0], "rev-vdW-DF2": [-2.4, 2.0, 5.0], "optB88-vdW": [-6.6, -1.3, 2.2], "HSE06-D3(BJ)": [-7.5, -2.1, 1.5], "ωB97M-V": [-8.7, -3.1, 0.7], "spread": [6.3, 5.1, 4.3]}}}, "fastest_reaction_by_r²SCAN+rVV10_at_250_C": {"equation": "O–H* + Hf(NO₃)₄ → O–Hf(NO₃)₃* + HNO₃", "sort": "exchange of its NO₃ with the face's O–H", "lengths_at_its_top_Å": {"O–H, parting": 0.97, "H–O, forming": 1.98, "Hf–O, forming": 2.17}, "barrier_eV": {"r²SCAN+rVV10": 0.96, "rev-vdW-DF2": 0.89, "optB88-vdW": 0.86, "HSE06-D3(BJ)": 0.97, "ωB97M-V": 0.91, "spread": "0.11 eV (11%)"}, "top_eV": {"r²SCAN+rVV10": -1.57, "rev-vdW-DF2": -1.14, "optB88-vdW": -1.52, "HSE06-D3(BJ)": -1.49, "ωB97M-V": -1.65, "spread": "0.51 eV (32%)"}, "reaction_energy_with_the_by_product_in_the_gas_eV": {"r²SCAN+rVV10": -1.39, "rev-vdW-DF2": -1.08, "optB88-vdW": -1.32, "HSE06-D3(BJ)": -1.43, "ωB97M-V": -1.44, "spread": "0.36 eV (26%)"}, "desorption_barrier_of_the_by_product_eV": {"r²SCAN+rVV10": 0.4, "rev-vdW-DF2": 0.23, "optB88-vdW": 0.39, "HSE06-D3(BJ)": 0.26, "ωB97M-V": 0.46, "spread": "0.23 eV (58%)"}, "vibrations": "calculated", "log10_prefactor_per_second_at_250_C": 13.1}, "log10_rate_of_the_fastest_reaction_per_site_per_second": {"r²SCAN+rVV10": [3.7, 3.4, 4.0], "rev-vdW-DF2": [3.3, 3.8, 3.9], "optB88-vdW": [3.3, 3.9, 4.0], "HSE06-D3(BJ)": [3.8, 3.4, 4.0], "ωB97M-V": [3.9, 3.7, 4.0], "spread": [0.6, 0.5, 0.1]}, "other_reactions": [{"equation": "Hf(NO₃)₄ → Hf(NO₃)₃* + NO₃* (one of its paths)", "doubts": ["Some of these results are doubtful; see the notes after them."], "r²SCAN+rVV10": {"reaction_energy_eV": -2.81}, "notes_on_the_results": {"doubts": ["At 250 °C its product mostly falls back.", "Its saddle is that of one stage of the reaction, and wasn't joined to the reactants and the product, so a higher one may lie on the way."]}}, {"equation": "Hf(NO₃)₄ → Hf(NO₃)₃* + NO₃* (one of its paths)", "notes_on_the_results": {"doubts": ["No path was found."]}}], "notes_on_the_results": {"doubts": ["The lowest pose, at -2.86 eV in r²SCAN+rVV10, has one of the molecule's own bonds open. It isn't taken as the bound molecule, as a reaction's path opens such a bond on its way. That can be easy, and a molecule that settles in that pose is held more firmly, and may face higher barriers, than is given.", "No result was reached for scission of its Hf–NO₃ bond, which might be fast."]}}}, "comparison": {"about": "These are calculated steps on ideal slabs, and no forecast of whether or where a film grows, even where the methods agree. A rule that we built on such steps called 22 of 50 published cases of selective deposition rightly (44%), where always saying “no selectivity” gets 25. What follows comes from the same states as the rates above. The precursor's uptake is how often an empty site gains it for at least a second. Where the bound molecule stays that long, every collision is assumed to count, less any that a calculated saddle before that state turns back. Otherwise it's the collisions times the chance of its likeliest reaction that leaves its central atom there. It has a range where a product can fall back or carry that atom off, or where the whole molecule, if it ignored its neighbours, would fill most sites but leaves within a second, as the further step that uses that state up takes a second or no time. Where r²SCAN+rVV10 has a by-product leave within that second, its calculated exit is the further step, and gives no range.", "log10_of_the_precursor's_uptake_on_Ru(0001)_over_that_on_HfO₂": {"r²SCAN+rVV10": [0.0, 0.0, 0.0], "rev-vdW-DF2": [0.0, 0.0, 0.1], "optB88-vdW": [0.0, 0.0, 0.0], "spread": [0.0, 0.0, 0.1]}, "at_250_C": "By r²SCAN+rVV10, on Ru(0001) the precursor is taken up by reacting (Hf(NO₃)₄ → HfN₄O₁₁* + O*, in which further bonds part too), at about 10^4 s⁻¹. On Ru(0001) DFT didn't search for a barrier on the way to that path's start, so the rate may be too high. On HfO₂ the precursor binds by 2.5 eV and stays, and is assumed to be taken up at every collision, which is an upper limit, as any barrier on its way in is left out. Its calculated uptake is within tenfold on the two by all 3 methods. It's over 1 s⁻¹ on both by all 3 methods."}, "run_times": {"about": "Measured hours of all the calculations that this pair draws on, most of which other records share. A card is a GPU.", "programs": ["dft", "dft", "PET-MAD-S 1.6.0", "dft-python", "simple-dftd3 1.7"], "r²SCAN+rVV10": {"core_hours": 417.59, "card_hours": 0.11}, "rev-vdW-DF2": {"core_hours": 12.02}, "optB88-vdW": {"core_hours": 8.48}, "HSE06-D3(BJ)": {"core_hours": 66.85, "card_hours": 0.01}, "ωB97M-V": {"core_hours": 170.42, "card_hours": 0.02}, "searches, and other runs": {"core_hours": 194.69, "card_hours": 0.14}}}